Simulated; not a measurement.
{"guest": "Ag", "face": "TiSi(210)", "about": "Ag in place of Ti, from the face inwards. That bears on whether it gathers at the face of a growing film of TiSi, or is buried in it. The face was cut from the crystal with a = 6.52, b = 3.63, c = 4.99 Å, with Si and Ti outermost.", "method": "Plane-wave PAW DFT in VASP 6.6.1, with its usual datasets at 450 eV. rev-vdW-DF2 made the structures, from the proposals of the learned potential PET-MAD. RPBE, BEEF-vdW and r²SCAN+rVV10 are single points on those, with all lengths scaled to each one's own lattice. The face is an ideal one, in a small cell with no other defect, and energies are electronic unless they say otherwise. The slab is Ti40Si40, 10.6 Å thick with its lowest 24 atoms held, in a cell of 0.97 nm² by 24 Å. Its k-mesh is 2×2 shifted for structures and 3×4 shifted for energies, which are extrapolated from a Gaussian smearing of 0.2 eV, and have a dipole correction. The slab's runs have no spin, and each state was tested for a magnet from one start in rev-vdW-DF2. Against rev-vdW-DF2's, lengths are +1.0% in RPBE, +0.1% in BEEF-vdW, -0.2% in r²SCAN+rVV10. The guest is counted from solid Ag, and the atom that it replaces from solid Ti, which needn't be in equilibrium with this compound.", "search": "One Ti atom was replaced in each of 4 of its planes. At each site, PET-MAD relaxed 32 starts up to 1.5 Å off the site, and DFT the lowest one or two that stayed within 2.4 Å of it and left the other atoms on theirs. Any structure in which whole planes of the film had slid was set aside, even if lower, since these values are for the unfaulted film. The guest may be lower between the atoms, on top of the face, or where a neighbour has filled the site, none of which is sought here, and nor is any barrier.", "known_errors": ["Our check against measurements, mostly quoted ones, had only lone atoms in pure metals, with no halogen and only two on a lattice site. It added the interstitials' zero-point energies. For the deepest H's energy against the enthalpy of solution in the bulk, in 14 cases (H), rev-vdW-DF2 was off by a mean 0.11 eV (24% of their mean size), and by 21% in the changes between them, which met our mark. The first figure is 42% in RPBE, 52% in BEEF-vdW and 23% in r²SCAN+rVV10. For the face's state against the deepest, beside the enthalpy of segregation, in 15 cases (C, S, Si and H), rev-vdW-DF2 was off by a mean 0.29 eV (23% of their mean size), and by 56% in the changes between them, which missed our mark. The first figure is 25% in RPBE, 25% in BEEF-vdW and 30% in r²SCAN+rVV10. Those on a lattice site were off by 0.70 eV (50%) and 0.75 eV (79%), against measurements that we had marked beforehand as weak.", "In random samples, the differences between a case's states and tops moved by a mean 0.01 eV (1% of their mean size) and at most 0.10 eV, in 174 cases, with two more k-points each way in rev-vdW-DF2. Lone atoms' formation energies then moved by a mean 0.01 eV (1% of their mean size) and at most 0.14 eV, in 171 cases. The Bader charges' grid wasn't tested.", "Our DFT code, a second code with its own datasets, differed on the energies between states and tops by a mean 0.02 eV (1% of their mean size) and at most 0.14 eV, in 122 cases, and in r²SCAN+rVV10 by a mean 0.02 eV (1% of their mean size) and at most 0.15 eV, in 122 cases. It didn't repeat the formation energies.", "On lattice sites, a larger slab moved those differences in rev-vdW-DF2 by a mean 0.11 eV (13% of their mean size) and at most 0.53 eV, in 18 cases, and the formation energies by a mean 0.09 eV (5% of their mean size) and at most 0.59 eV, in 20 cases.", "Between the atoms, a larger slab moved those differences in rev-vdW-DF2 by a mean 0.08 eV (4% of their mean size) and at most 0.37 eV, in 9 cases, and the formation energies by a mean 0.05 eV (4% of their mean size) and at most 0.20 eV, in 9 cases.", "With three times the starts, on the same potential, 1 of 119 states and 1 of 15 tops were new or over 0.05 eV lower."], "sites": [{"site_under_the_outermost_atoms_Å": 0.4, "the_guest_lies": "in the site", "formation_energy_eV": {"rev-vdW-DF2": 1.44, "RPBE": 1.42, "BEEF-vdW": 1.53, "r²SCAN+rVV10": 1.65, "range": "0.23 eV, 15% of their mean size", "signs": "agree"}, "energy_over_that_at_5.1_Å_eV": {"rev-vdW-DF2": -1.82, "RPBE": -1.79, "BEEF-vdW": -1.86, "r²SCAN+rVV10": -1.9, "range": "0.11 eV, 6% of their mean size", "signs": "agree"}, "in_rev-vdW-DF2": {"move_off_the_site_Å": 0.17, "height_over_the_clean_face's_outermost_atoms_Å": -0.29, "nearest_neighbours_Å": {"Si": [2.51, 2.61, 2.62, 2.7, 2.73]}, "bader_charge_e": -0.27, "largest_move_of_a_film_atom_Å": 0.08, "it_and_its_neighbours_Å": "Ag 0.00 0.00 -0.29; Si -1.58 1.90 -0.70; Si 0.94 -0.94 -2.54; Si 2.41 0.99 0.00; Si -1.54 -2.20 0.01; Si 0.74 -2.60 -0.68"}}, {"site_under_the_outermost_atoms_Å": 0.8, "the_guest_lies": "in the site", "formation_energy_eV": {"rev-vdW-DF2": 2.02, "RPBE": 1.99, "BEEF-vdW": 2.1, "r²SCAN+rVV10": 2.29, "range": "0.30 eV, 14% of their mean size", "signs": "agree"}, "energy_over_that_at_5.1_Å_eV": {"rev-vdW-DF2": -1.23, "RPBE": -1.22, "BEEF-vdW": -1.29, "r²SCAN+rVV10": -1.26, "range": "0.07 eV, 6% of their mean size", "signs": "agree"}, "in_rev-vdW-DF2": {"move_off_the_site_Å": 0.33, "height_over_the_clean_face's_outermost_atoms_Å": -0.51, "nearest_neighbours_Å": {"Si": [2.61, 2.62, 2.64, 2.77, 2.79, 3.02], "Ti": [3.16, 3.18]}, "bader_charge_e": -0.24, "largest_move_of_a_film_atom_Å": 0.13, "it_and_its_neighbours_Å": "Ag 0.00 0.00 -0.51; Si 2.61 0.00 -0.69; Si -0.65 2.47 0.08; Si -2.35 -1.18 -0.74; Si 1.69 -2.12 0.04; Si 0.10 -0.03 -3.30; Si -2.13 0.45 -2.60; Ti -0.68 -3.08 -0.41; Ti 1.98 2.48 -0.39"}}, {"site_under_the_outermost_atoms_Å": 3.1, "the_guest_lies": "in the site", "formation_energy_eV": {"rev-vdW-DF2": 2.98, "RPBE": 2.95, "BEEF-vdW": 3.12, "r²SCAN+rVV10": 3.27, "range": "0.32 eV, 10% of their mean size", "signs": "agree"}, "energy_over_that_at_5.1_Å_eV": {"rev-vdW-DF2": -0.28, "RPBE": -0.26, "BEEF-vdW": -0.27, "r²SCAN+rVV10": -0.28, "range": "0.02 eV, 7% of their mean size", "signs": "agree"}, "in_rev-vdW-DF2": {"move_off_the_site_Å": 0.28, "height_over_the_clean_face's_outermost_atoms_Å": -2.87, "nearest_neighbours_Å": {"Si": [2.6, 2.61, 2.65, 2.67, 2.77, 2.86, 3.0], "Ti": [2.86, 3.16]}, "bader_charge_e": -0.3, "largest_move_of_a_film_atom_Å": 0.28, "it_and_its_neighbours_Å": "Ag 0.00 0.00 -2.87; Si -2.21 -1.27 -3.37; Si -0.59 2.52 -2.50; Si 2.61 0.08 -3.35; Si 1.73 -2.01 -2.54; Si 0.28 -1.20 -0.39; Si 0.18 0.00 -5.72; Ti -0.34 1.27 -0.32; Si -2.06 0.52 -4.99; Ti -2.87 1.31 -2.65"}}, {"site_under_the_outermost_atoms_Å": 5.1, "the_guest_lies": "in the site", "formation_energy_eV": {"rev-vdW-DF2": 3.26, "RPBE": 3.22, "BEEF-vdW": 3.39, "r²SCAN+rVV10": 3.55, "range": "0.33 eV, 10% of their mean size", "signs": "agree"}, "in_rev-vdW-DF2": {"move_off_the_site_Å": 0.1, "height_over_the_clean_face's_outermost_atoms_Å": -5.14, "nearest_neighbours_Å": {"Si": [2.53, 2.61, 2.63, 2.64, 2.66, 2.82, 2.87]}, "bader_charge_e": -0.26, "largest_move_of_a_film_atom_Å": 0.11, "it_and_its_neighbours_Å": "Ag 0.00 0.00 -5.14; Si -1.58 1.88 -5.76; Si -1.49 -2.13 -4.96; Si 0.93 -0.91 -7.42; Si -0.03 -0.09 -2.50; Si 2.43 1.06 -4.94; Si 0.74 -2.65 -5.75; Si 0.91 2.00 -3.29"}}], "run_times": ["rev-vdW-DF2 single points on a crystal at several volumes in VASP, 3 runs (1 to 8 atoms): 347 to 549 s each on 16 vCPUs (AMD EPYC, Intel Xeon).", "RPBE single points on a crystal at several volumes in VASP, 3 runs (1 to 8 atoms): 27 to 211 s each on 16 vCPUs (AMD EPYC, Intel Xeon).", "BEEF-vdW single points on a crystal at several volumes in VASP, 3 runs (1 to 8 atoms): 414 to 566 s each on 16 vCPUs (AMD EPYC, Intel Xeon).", "r²SCAN+rVV10 single points on a crystal at several volumes in VASP, 3 runs (1 to 8 atoms): 118 to 863 s each on 16 vCPUs (AMD EPYC).", "a search with the learned potential PET-MAD, 5 runs (80 atoms): 56 to 83 s each on 16 vCPUs (AMD EPYC).", "rev-vdW-DF2 relaxation of a slab in VASP, with the learned potential PET-MAD choosing the steps, 6 runs (80 atoms): 752 to 2,754 s each on 16 vCPUs (AMD EPYC, Intel Xeon).", "rev-vdW-DF2 single point on a slab in VASP, with Bader's charges by critic2, 5 runs (80 atoms): 1,067 to 4,116 s each on 16 vCPUs (AMD EPYC, Intel Xeon).", "RPBE, BEEF-vdW and r²SCAN+rVV10 single points on a slab in VASP, 5 runs (80 atoms): 5,530 to 8,064 s each on 16 vCPUs (AMD EPYC, Intel Xeon).", "rev-vdW-DF2 test for spin in VASP, 5 runs (80 atoms): 1,394 to 9,544 s each on 16 vCPUs (AMD EPYC)."]}